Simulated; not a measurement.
{"material": "amorphous SiO₂/largely crystalline HfO₂ with an oxide layer of 50% Ge and 50% V, at 3.6×10¹⁴ cations/cm²", "family": "thinner and thicker dipole layers between amorphous silica and largely crystalline hafnia", "design": {"dopant": "V", "codopant": "Ge", "share": 50, "cations": 4}, "added_cations_1e14_per_cm2": {"Ge": 1.81, "V": 1.81}, "method": "Learned potentials made this structure. NEP89 quenched the two films, and PET-MAD relaxed them, and then, with every mass set to 25 u, melted the middle of the stack at 5000 K, held it at 3200 K for 4.5 ps, cooled it to 1400 K in 9 ps and then to 100 K, and relaxed it. r²SCAN at 500 eV (PAW, Γ point, dipole correction) then relaxed it for up to 12 steps, towards 0.12 eV/Å. Atoms tagged 0 stayed where the potentials put them, and those tagged 2 moved as one body. The undoped stacks' and crystalline oxides' values were calculated beforehand in the DFT code, with the same PAW files. A threshold shift is the vacuum step of a blank, which is the same stack with a layer of HfO₂, less this stack's. The blank's layer has as many cations as this one. What HSE06 adds to the blank is taken from a blank with eight. No cell was tested for whether bonds still join the silica to the hafnia.", "check_against_measurements": "At this dose the method failed its check. With La, Al and Y, mean shifts from the blank were 0.165 V off, where predicting no shift gives 0.166, though the three came out in the measured order. From the stack with no layer, which wasn't the check's zero, they were 0.05 V off. The measured values were interpolated or scaled from other doses, and the other elements and quantities are unchecked at this one. No measured shift was compared for Ge. No measured shift was compared for V.", "limits": "There is no silicon channel, gate metal or fixed charge, and the layer was put at the interface by hand. The potentials have no explicit long-range electrostatics. PET-MAD's energies favour large dipoles more than r²SCAN's do, so it probably exaggerates differences between layers. The slab's free faces can set its gap. The melt's height is fixed by an assumed volume for each oxide, which the added thickness mostly repeats.", "note": "This is one small glass. Its step scatters from glass to glass by 0.6 to 1.2 V, depending on the layer, so only the mean of many is a prediction. A state's shares are as the DFT code divides it among the atoms, and another division would give other shares.", "zero_of_the_shifts": "The blank only adds HfO₂ to HfO₂, which should shift nothing, yet its vacuum step lies 0.21 ± 0.05 V from that of the stack with no layer, for an unknown cause. So the zero of these shifts is unsure by about that much, and those from the blank were mostly more negative than the measured ones. This layer's mean shift is negative from the blank and positive from the stack with no layer, so the calculation doesn't show which way it moves a threshold.", "threshold_shift_of_all_cells_V": {"mean": -0.14, "standard_error": 0.072, "cells": 121, "mean_from_the_stack_with_no_layer": 0.063}, "r2SCAN": {"vacuum_step_hafnia_less_silica_eV": -1.674, "slab_gap_eV": 2.183, "highest_filled_state_shares": {"Si": 0.0, "O": 0.94, "Hf": 0.06, "V": 0.0, "Ge": 0.0}, "lowest_empty_state_shares": {"Si": 0.02, "O": 0.27, "Hf": 0.01, "V": 0.7, "Ge": 0.0}, "threshold_shift_V": -0.542, "largest_force_left_eV_per_angstrom": 0.107, "dopants": {"Ge": {"effective_coordination_number": 3.93, "oxygen_bond_angstrom": 1.76, "share_of_its_oxygens_on_Si": 0.38, "share_of_its_oxygens_on_Hf": 0.75}, "V": {"effective_coordination_number": 3.69, "oxygen_bond_angstrom": 1.726, "share_of_its_oxygens_on_Si": 0.62, "share_of_its_oxygens_on_Hf": 0.38}}, "Si_O_Si_bridges": 38, "oxygens_on_one_Si": 20, "O_O_bonds": 0}, "structure_from_the_learned_potentials": {"cell_angstrom": [10.5, 10.5, 28.0], "elements": "Si O Si Si Si O O Si O O Si O O O O O Si O Si O O O O Si O Si Si O O O O Si O O O Si Si Si O O O Si Si Si Si O Si O O O O O O Si O O Si O O O O O O O O O Si O O Si O O Hf Hf O O O O Hf O Hf O O O O O O O Hf O O O O Hf Hf O O O Hf Hf O O Hf Hf O O O Hf O O O O O O O Hf Hf O Hf O O O O O O O O Hf O Hf O Hf Hf O O Hf O Hf O Hf O Hf Hf O O V O O O O O V Ge Ge O O O", "tags": "0001010000011000011101010110001101000011101101101010110000110100111010112122212111221112112122221221222122112211222122111122111212112112212211111111111111111", "positions_angstrom": [[4.517, 4.554, 6.165], [3.075, 4.313, 6.859], [4.161, 9.939, 6.182], [5.3, 10.169, 11.043], [8.043, 7.101, 6.248], [4.239, 0.529, 10.199], [4.951, 3.144, 5.509], [3.866, 0.668, 8.663], [1.1, 3.578, 8.525], [8.564, 9.489, 8.614], [5.426, 1.963, 6.526], [9.185, 9.711, 11.018], [9.223, 3.802, 13.368], [9.339, 2.092, 8.254], [1.422, 2.11, 6.418], [8.844, 5.83, 5.652], [1.598, 0.598, 6.999], [4.92, 3.214, 12.308], [1.819, 0.732, 13.05], [6.653, 10.015, 10.191], [9.036, 8.365, 6.31], [2.562, 1.95, 12.31], [6.899, 2.22, 7.091], [7.802, 6.915, 16.099], [2.257, 0.732, 8.477], [6.893, 6.259, 10.92], [8.014, 9.158, 10.081], [7.51, 6.721, 7.746], [4.508, 1.939, 7.88], [8.569, 0.456, 6.357], [1.3, 8.706, 14.812], [1.865, 8.474, 13.295], [5.689, 4.797, 7.272], [2.538, 4.126, 16.291], [2.621, 10.382, 5.963], [6.006, 6.187, 8.044], [9.541, 4.578, 6.367], [8.461, 1.982, 6.872], [7.697, 7.629, 10.566], [5.935, 5.952, 9.638], [0.473, 8.343, 12.432], [9.264, 9.726, 7.146], [8.469, 10.346, 14.948], [2.827, 5.041, 14.972], [1.624, 3.633, 6.972], [0.293, 0.512, 12.566], [9.942, 9.627, 12.411], [5.227, 0.574, 5.711], [5.848, 6.393, 12.198], [0.638, 4.596, 6.108], [9.954, 4.929, 15.675], [5.017, 7.252, 7.324], [8.819, 9.565, 13.569], [3.558, 2.949, 13.094], [9.304, 4.631, 8.001], [4.519, 5.859, 5.174], [5.155, 7.275, 5.697], [0.322, 10.137, 7.191], [4.753, 8.64, 11.312], [4.29, 2.26, 14.469], [6.736, 7.377, 5.313], [1.2, 6.191, 17.645], [4.384, 8.617, 5.276], [4.37, 9.854, 7.822], [8.833, 7.172, 14.868], [9.75, 3.537, 10.504], [8.694, 3.711, 11.77], [8.979, 3.137, 5.85], [2.101, 9.572, 17.805], [10.008, 3.449, 8.886], [1.901, 1.013, 14.646], [7.897, 5.085, 11.371], [3.718, 3.063, 21.305], [1.896, 7.759, 18.654], [8.961, 1.652, 20.82], [3.72, 1.691, 22.78], [1.971, 4.181, 21.003], [10.438, 0.554, 18.106], [0.219, 3.066, 21.301], [7.007, 2.781, 19.091], [2.139, 4.355, 18.179], [7.854, 0.36, 18.525], [5.466, 1.652, 20.819], [3.716, 6.951, 22.751], [3.501, 2.978, 19.118], [3.786, 8.041, 19.22], [7.952, 9.426, 16.209], [1.973, 9.438, 20.991], [5.745, 0.699, 18.71], [3.91, 10.027, 15.425], [7.218, 4.512, 22.824], [8.795, 7.048, 17.365], [3.715, 4.509, 22.826], [0.221, 8.321, 21.272], [5.466, 5.659, 22.389], [8.967, 4.178, 21.009], [5.238, 1.162, 16.838], [3.724, 9.747, 22.81], [8.971, 0.396, 22.397], [5.808, 9.557, 15.825], [5.466, 4.179, 21.014], [0.22, 4.511, 22.818], [7.221, 8.318, 21.276], [0.123, 6.993, 15.823], [0.218, 6.951, 22.743], [5.464, 6.906, 20.797], [3.911, 0.3, 19.324], [9.06, 2.026, 18.472], [5.476, 9.436, 20.994], [1.97, 6.911, 20.793], [9.78, 0.633, 15.403], [3.028, 7.346, 12.995], [7.216, 1.693, 22.781], [0.222, 9.749, 22.81], [0.22, 1.692, 22.771], [5.378, 4.161, 18.677], [3.722, 8.318, 21.273], [7.216, 6.951, 22.752], [5.629, 7.431, 18.57], [3.734, 5.481, 18.558], [2.371, 1.506, 16.97], [10.435, 8.743, 16.77], [8.962, 6.907, 20.794], [7.225, 9.748, 22.815], [6.502, 5.671, 18.484], [0.111, 8.392, 19.258], [8.748, 2.846, 16.502], [1.97, 5.659, 22.382], [6.273, 7.475, 16.375], [7.216, 3.065, 21.307], [0.368, 3.081, 19.014], [6.315, 1.988, 13.124], [8.968, 5.659, 22.384], [4.456, 5.502, 14.916], [7.311, 8.279, 19.212], [5.473, 0.397, 22.398], [1.974, 1.655, 20.818], [8.959, 9.048, 18.194], [8.971, 9.436, 20.992], [1.974, 0.397, 22.396], [5.567, 9.385, 17.793], [2.177, 0.869, 18.874], [0.976, 10.378, 16.164], [1.767, 6.221, 14.952], [2.588, 9.832, 12.751], [4.75, 7.652, 12.72], [5.51, 0.34, 12.451], [2.676, 4.186, 13.6], [7.714, 2.426, 11.834], [6.839, 3.481, 14.457], [7.011, 0.579, 14.674], [8.748, 3.949, 15.168], [3.701, 1.22, 15.8], [5.813, 4.52, 15.431], [7.42, 5.298, 15.793], [5.292, 3.686, 16.809], [5.466, 8.424, 13.977]]}, "structure_after_r2SCAN": {"cell_angstrom": [10.5, 10.5, 28.0], "elements": "Si O Si Si Si O O Si O O Si O O O O O Si O Si O O O O Si O Si Si O O O O Si O O O Si Si Si O O O Si Si Si Si O Si O O O O O O Si O O Si O O O O O O O O O Si O O Si O O Hf Hf O O O O Hf O Hf O O O O O O O Hf O O O O Hf Hf O O O Hf Hf O O Hf Hf O O O Hf O O O O O O O Hf Hf O Hf O O O O O O O O Hf O Hf O Hf Hf O O Hf O Hf O Hf O Hf Hf O O V O O O O O V Ge Ge O O O", "tags": "0001010000011000011101010110001101000011101101101010110000110100111010112122212111221112112122221221222122112211222122111122111212112112212211111111111111111", "positions_angstrom": [[4.517, 4.554, 6.165], [3.075, 4.313, 6.859], [4.161, 9.939, 6.182], [5.417, 10.461, 11.086], [8.043, 7.101, 6.248], [4.267, 0.629, 10.193], [4.951, 3.144, 5.509], [3.866, 0.668, 8.663], [1.1, 3.578, 8.525], [8.564, 9.489, 8.614], [5.426, 1.963, 6.526], [9.293, 9.855, 10.978], [9.35, 4.192, 13.268], [9.339, 2.092, 8.254], [1.422, 2.11, 6.418], [8.844, 5.83, 5.652], [1.598, 0.598, 6.999], [4.931, 3.71, 12.067], [1.878, 1.262, 12.852], [6.788, 10.339, 10.256], [9.036, 8.365, 6.31], [2.617, 2.475, 12.098], [6.899, 2.22, 7.091], [7.915, 7.584, 15.976], [2.257, 0.732, 8.477], [6.908, 6.457, 10.891], [8.056, 9.35, 10.108], [7.51, 6.721, 7.746], [4.508, 1.939, 7.88], [8.569, 0.456, 6.357], [1.656, 9.343, 14.872], [2.008, 9.024, 13.307], [5.689, 4.797, 7.272], [2.642, 4.914, 16.015], [2.621, 10.382, 5.963], [6.006, 6.187, 8.044], [9.541, 4.578, 6.367], [8.461, 1.982, 6.872], [7.651, 7.851, 10.562], [5.924, 6.061, 9.653], [0.518, 8.852, 12.649], [9.264, 9.726, 7.146], [8.561, 11.117, 14.854], [2.818, 5.728, 14.622], [1.624, 3.633, 6.972], [0.374, 0.997, 12.302], [10.008, 10.118, 12.365], [5.227, 0.574, 5.711], [5.952, 6.628, 12.228], [0.638, 4.596, 6.108], [9.984, 5.633, 15.446], [5.017, 7.252, 7.324], [8.857, 10.304, 13.485], [3.561, 3.53, 12.865], [9.304, 4.631, 8.001], [4.519, 5.859, 5.174], [5.155, 7.275, 5.697], [0.322, 10.137, 7.191], [4.976, 8.903, 11.374], [4.313, 3.008, 14.316], [6.736, 7.377, 5.313], [1.295, 7.005, 17.396], [4.384, 8.617, 5.276], [4.37, 9.854, 7.822], [8.899, 7.932, 14.735], [9.817, 3.653, 10.487], [8.782, 3.984, 11.712], [8.979, 3.137, 5.85], [2.191, 10.393, 17.634], [10.008, 3.449, 8.886], [1.915, 1.622, 14.418], [7.991, 5.332, 11.257], [3.832, 4.006, 21.089], [2.038, 8.554, 18.441], [9.075, 2.596, 20.604], [3.834, 2.634, 22.563], [2.084, 5.124, 20.787], [10.533, 1.345, 17.987], [0.333, 4.01, 21.084], [7.154, 3.677, 18.887], [2.25, 5.188, 17.913], [7.961, 1.181, 18.376], [5.58, 2.596, 20.603], [3.829, 7.894, 22.534], [3.603, 3.913, 18.914], [3.898, 8.938, 19.022], [8.038, 10.176, 16.102], [2.087, 10.381, 20.775], [5.829, 1.457, 18.602], [4.201, 10.962, 15.294], [7.332, 5.455, 22.607], [8.92, 7.75, 17.222], [3.828, 5.452, 22.609], [0.335, 9.264, 21.055], [5.58, 6.602, 22.173], [9.08, 5.121, 20.792], [5.237, 2.315, 16.964], [3.838, 10.69, 22.593], [9.085, 1.34, 22.181], [5.969, 10.145, 15.573], [5.58, 5.122, 20.797], [0.334, 5.455, 22.602], [7.335, 9.261, 21.059], [0.196, 7.731, 15.657], [0.331, 7.894, 22.527], [5.578, 7.849, 20.581], [3.96, 1.163, 19.194], [9.147, 2.837, 18.324], [5.589, 10.379, 20.778], [2.084, 7.854, 20.577], [9.857, 1.421, 15.274], [3.104, 7.877, 12.861], [7.329, 2.636, 22.564], [0.336, 10.692, 22.593], [0.334, 2.635, 22.554], [5.486, 4.931, 18.381], [3.836, 9.262, 21.057], [7.329, 7.895, 22.536], [5.71, 8.23, 18.397], [3.813, 6.389, 18.278], [2.439, 2.32, 16.778], [10.472, 9.536, 16.539], [9.076, 7.851, 20.578], [7.339, 10.691, 22.598], [6.58, 6.475, 18.383], [0.257, 9.216, 19.042], [8.759, 3.577, 16.34], [2.084, 6.602, 22.166], [6.392, 8.157, 16.265], [7.329, 4.008, 21.09], [0.504, 3.927, 18.793], [6.273, 2.523, 13.01], [9.082, 6.602, 22.168], [4.465, 6.257, 14.445], [7.379, 9.152, 18.994], [5.587, 1.34, 22.182], [2.088, 2.598, 20.602], [9.075, 9.856, 18.029], [9.084, 10.379, 20.776], [2.087, 1.34, 22.179], [5.63, 10.229, 17.522], [2.222, 1.705, 18.703], [1.087, 11.138, 15.994], [1.698, 6.854, 14.596], [2.667, 10.354, 12.634], [4.853, 7.91, 12.766], [5.572, 0.776, 12.431], [2.669, 4.791, 13.304], [7.776, 2.728, 11.822], [6.883, 4.189, 14.158], [7.063, 1.297, 14.616], [8.804, 4.604, 14.974], [3.91, 2.095, 15.795], [5.879, 5.333, 15.025], [7.492, 6.021, 15.51], [5.317, 4.72, 16.485], [5.534, 8.844, 13.938]]}, "run_times": ["melt and quench of 2 cells with the learned potential PET-MAD, 64 runs (157 atoms): 1,964 to 4,456 s each on 4 vCPUs (AMD EPYC, Intel Xeon).", "r²SCAN relaxation, 128 runs (157 atoms): 90 to 927 s each on 16 vCPUs (AMD EPYC, Intel Xeon).", "HSE06 single point, 4 runs (157 atoms): 409 to 701 s each on 16 vCPUs (AMD EPYC)."]}